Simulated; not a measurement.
{"formula": "KGaAl2Br8", "space_group": "R-3", "property": "orbital make-up of the electronic states", "method": {"name": "r²SCAN+rVV10, with Löwdin's projections of the states", "program": "our DFT code", "known_error": "In our tests on 61 crystals, our DFT code and VASP agreed within 0.05 eV on a centre and 1 point on a share nine times in ten, but another choice of orbitals often changes a share by 10 to 60% of itself, and typically moves a centre by 0.1 eV, or by 0.3 for an early metal's d and 0.7 for a metal's p."}, "notes": ["Our DFT code projects the states on free atoms' orbitals, made orthogonal by Löwdin's method, and our own script averages over energy, so counts and shares are approximate.", "A shell's centre is the mean energy of the middle 80% of its filled states, over all its element's atoms, and its marks are the means around their 10% and 90% points. Its count includes its share of the bonds, so a formally empty shell has one too.", "Energies are from the valence-band top, and states are counted down to −17 eV. A shell may have gaps between its marks, so its centre is a mean and needn't be a level. Weight in a distant band can pull a mark far out, and the centre too.", "The shares of the highest filled and the lowest empty state are means over any states that are degenerate with them. Those within 0.3 eV can differ, since a flatter band nearby can outweigh that state.", "The rest of the states lies in shells that aren't named, such as most elements' outer s, or in no orbital, as between the atoms. Most metals' empty p shells aren't projected on, so their neighbours' counts and shares take in part of that weight.", "These states are calculated without spin–orbit coupling, which would split Br 4p.", "The remaining notes are on the crystal's structure and ground state.", "The gap of a halide in r²SCAN+rVV10 is typically 25 to 35% too narrow, by our tests."], "structure": {"cell": {"a": 6.852, "c": 28.527}, "sites": [["K", "3a", 0, 0, 0], ["Ga", "3b", 0, 0, 0.5], ["Al", "6c", 0, 0, 0.2557], ["Br", "6c", 0, 0, 0.3362], ["Br", "18f", -0.0058, 0.3716, 0.4373]], "relaxed_in": "r²SCAN+rVV10", "starting_structure": "a calculated one from the Alexandria database"}, "values": {"filled_shells": {"K 3p": {"electrons_per_atom": 6.0, "centre_eV": -12.9, "lower_mark_eV": -12.9, "upper_mark_eV": -12.9}, "Ga 4s": {"electrons_per_atom": 2.0, "centre_eV": -2.6, "lower_mark_eV": -4.8, "upper_mark_eV": -0.1}, "Ga 4p": {"electrons_per_atom": 0.8, "centre_eV": null, "lower_mark_eV": null, "upper_mark_eV": -1.4}, "Al 3p": {"electrons_per_atom": 1.6, "centre_eV": null, "lower_mark_eV": null, "upper_mark_eV": -2.3}, "Br 4p": {"electrons_per_atom": 5.4, "centre_eV": -1.94, "lower_mark_eV": -3.9, "upper_mark_eV": -0.8}}, "shares_within_0.3_eV_of_the_valence_band_top_percent": {"Br 4p": 62, "Ga 4s": 34, "Al 3p": 1, "the rest": 2}, "shares_within_0.3_eV_of_the_conduction_band_bottom_percent": {"Ga 4p": 56, "Br 4p": 11, "Al 3p": 2, "the rest": 31}, "shares_of_the_highest_filled_state_percent": {"Br 4p": 64, "Ga 4s": 32, "Al 3p": 1, "the rest": 3}, "shares_of_the_lowest_empty_state_percent": {"Ga 4p": 54, "Br 4p": 10, "the rest": 36}}, "ground_state": {"method": "r²SCAN+rVV10", "program": "our DFT code", "energy_above_hull_meV_per_atom": 23, "magnetic_order": "none"}, "notes_on_the_results": {"notes": ["Part of Ga 4p lies far down, among the s bands, which pull its lower mark down to −14.4 eV, and can pull its centre too, which comes out at −3.99 eV, so neither is given as a value.", "Part of Al 3p lies far down, among the s bands, which pull its lower mark down to −14.3 eV, and can pull its centre too, which comes out at −6.82 eV, so neither is given as a value.", "The highest energy at which K 3p holds most of the states is −12.83 eV, and the next band begins 7.50 eV above that."]}, "run_times": {"this_property": ["Our DFT code, r²SCAN+rVV10 single point with density of states (12 atoms, 5×5×5 k-mesh, 10×10×10 k-mesh for the density of states): 62 s on 16 vCPUs (Intel Xeon)."]}}